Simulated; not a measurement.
{"formula": "K3MoF6", "space_group": "Fm-3m", "property": "electric field gradients and quadrupole couplings", "method": {"name": "r²SCAN+U (U = 2.7 eV on Mo)", "program": "dft", "known_error": "In our tests on 74 crystals, none a known magnet or with a U, 83 quadrupole couplings lay typically 10% from the measured ones, but small ones can be far off, and in four salts with nearly degenerate d orbitals Fe's Mössbauer splittings were mostly 1.6 to 3 times too large."}, "notes": ["The gradients are for atoms at rest. Vzz is the tensor's principal value of largest size. A site's number counts its element's sites in the structure's order.", "The gradients are those of the magnetic state, whose order, uneven filling of the orbitals or slight distortion can give a site a gradient or an asymmetry that the structure's symmetry forbids. Where it makes a site's atoms differ, the largest is given.", "The remaining notes are on the crystal's structure and ground state.", "A real form can lie above another if it is made at high pressure or temperature. DFT can also misrank two forms, as r²SCAN puts rutile above anatase, and hcp Co above bcc.", "The gap in r²SCAN+U may be too narrow, but a U on Mo or W can also open a gap in a crystal that is really a metal.", "r²SCAN+U can choose the wrong magnetic order, or give one to a crystal that really has none."], "caution": "The crystal's structure or ground state is in some doubt; see the notes after the results.", "structure": {"cell": {"a": 9.022}, "sites": [["K", "4a", 0, 0, 0], ["K", "8c", 0.25, 0.25, 0.25], ["Mo", "4b", 0.5, 0.5, 0.5], ["F", "24e", 0.2725, 0, 0]], "relaxed_in": "r²SCAN+U (U = 2.7 eV on Mo)", "starting_structure": "a calculated one from the Materials Project"}, "values": {"sites": {"K1": {"Vzz_1e21_V_per_m2": 0.0}, "K2": {"Vzz_1e21_V_per_m2": 0.0}, "Mo": {"Vzz_1e21_V_per_m2": 0.0}, "F": {"Vzz_1e21_V_per_m2": 5.42, "asymmetry": 0.0, "Vzz_axis": "along ⟨100⟩ (towards a neighbouring Mo)"}}}, "ground_state": {"method": "r²SCAN+U", "program": "dft", "energy_above_hull_meV_per_atom": 55, "magnetic_order": "ferromagnetic", "kind_of_order_is_decided_in_this_method": false}, "notes_on_the_results": {"notes": ["By Löwdin's projections, F's p orbital along the axis of Vzz holds 1.84 electrons, and the two across it 1.95 each on average. These counts move charge from anions to cations, so they compare only between sites with like neighbours, and to about 0.03 electron. So small an imbalance says little about the gradient.", "The remaining notes are on the crystal's structure and ground state.", "The crystal lies 55 meV per atom above another structure of this formula, one from our own calculations in space group P2_1/c.", "The magnetic order is undecided, since the lowest states are too close to rank with confidence.", "The gap depends on the order: in r²SCAN+U and on the same k-points, another state, with opposed spins and no net moment, has a gap that is 0.08 eV wider."]}, "run_times": {"this_property": ["r²SCAN+U single point with electric field gradients (10 atoms, 6×6×6 k-mesh, spin-polarised): 10 s on 4 vCPUs (AMD EPYC).", "r²SCAN+U single point (10 atoms, 6×6×6 k-mesh, spin-polarised): 12 s on 4 vCPUs (AMD EPYC).", "Together these used 88 vCPU-seconds."]}}